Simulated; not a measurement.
{"material": "amorphous Nb₀.₉Ti₀.₁O₂.₄₅ on GaAs", "family": "amorphous insulators on silicon, germanium and other cubic channels", "design": {"channel": "GaAs", "host": "Nb", "guest": "Ti", "share": 0.1, "nitrogen": 0}, "what": "one periodic stack of amorphous Nb₀.₉Ti₀.₁O₂.₄₅ and GaAs(001), with two interfaces", "formula": "Ga48Nb34Ti4As40O105", "method": "A stack is periodic, with two abrupt interfaces on GaAs(001), and has no native oxide, interlayer, hydrogen or fixed charge. Both of the channel's faces end in Ga. The insulator has just enough extra anions to take the electrons of the faces' cut bonds. The insulator was melted and quenched between the faces by the learned potential PET-MAD, with every mass set to 25 u, under restraints that keep the channel whole, its back bonds free of anions, the anions apart and the film unpolarised. Then r²SCAN relaxed it for up to about eight steps at one k-point, with the channel's inner planes held, and lined up the two sides by the potentials at their atoms. The insulator's edges are medians over 6 cells of the glass alone, which PET-MAD quenched and r²SCAN relaxed. They are from PBE0 with 1/ε∞ of exact exchange, in one snapshot of PET-MAD's zero-point and 300 K vibrations. The channel's edges are HSE06's at r²SCAN's lattice, with the valence edge raised as spin–orbit coupling raises r²SCAN's. The code is our DFT code, but for the channel's lattice and spin–orbit shift and the glass's ε∞, which are VASP's.", "check_against_measurements": {"summary": "This method failed its check, against internal photoemission from one group on 12 channels and photoemission from seven groups on silicon. Between channels, a change in the insulator's conduction edge over the channel's valence edge was 0.68 eV off (root mean square), where 0.5 was allowed and predicting no change gives 0.70. A change of insulator was 0.69 eV off for electrons, against 0.64, and 0.87 for holes, against 0.92. Without silica, both were about twice as far off as predicting no change. Against internal photoemission, the conduction edges of insulators other than silica lay 0.5 eV too low on silicon, on average, and 0.5 eV too high on germanium. Barriers for holes were 0.7 eV too high on average, and Al₂O₃'s and HfO₂'s on silicon 0.9 to 2.3 eV too high. Nine of the alloy channels weren't compared, SiGe among them. The channel's gap, which the barrier for electrons subtracts, is unchecked, as are the density, the permittivity and the bonds.", "properties": {}}, "caveats": ["The potential feels no long-range field, and it sets where the ions near the interface end up, and so the interface's dipole. Melting eight pairs again in r²SCAN moved their mean barriers by up to 0.7 eV, and the standard errors leave that out.", "A stack has a gap if r²SCAN gives it over 0.3 eV at its one k-point. The others are averaged in, and the mean is unsound if they are the majority.", "By our own rule, a cell is partly crystallised if its cations' strongest Bragg peak is over half a perfect crystal's. Glassy ones have 0.15 to 0.4 of it, and some lie between.", "The hybrid's gaps of these glasses can miss those of real films by about 2 eV either way. Silica's is 9.9 eV against a measured 8.9 (Afanas'ev and Stesmans, 2000)."], "this_stack": {"electron_barrier_ev": 0.394, "hole_barrier_ev": 3.779, "r2scan_gap_at_one_k_point_ev": 0.936}, "mean_of_all_stacks": {"electron_barrier_ev": 0.501, "hole_barrier_ev": 3.669, "percent_with_a_gap": 100.0}, "partly_crystallised": false, "strongest_bragg_peak_of_the_cations": 0.308, "mean_atom_of_the_channel_faces": {"bonds_to_insulator_anions": 2.062, "bonds_to_insulator_cations": 0.0, "bonds_along_the_face": 0.0, "share_with_under_four_bonds": 0.0}, "largest_force_left_ev_angstrom": 0.073, "quench_ps": 14.1, "structure_from_learned_potential": {"lattice_angstrom": [[11.336, 0.0, 0.0], [0.0, 11.336, 0.0], [0.0, 0.0, 36.983]], "sites_fractional": [["Ga", 0.9756, 0.9873, 0.3808], ["Ga", 0.2827, 0.2943, 0.3846], ["Ga", 0.0114, 0.539, 0.3819], ["Ga", 0.2244, 0.7471, 0.3876], ["Ga", 0.5302, 0.0503, 0.3849], ["Ga", 0.7263, 0.259, 0.3864], ["Ga", 0.493, 0.4877, 0.3838], ["Ga", 0.7696, 0.7726, 0.3776], ["As", 0.1257, 0.3885, 0.3482], ["As", 0.3773, 0.1388, 0.3464], ["As", 0.1285, 0.885, 0.3455], ["As", 0.3706, 0.6325, 0.3497], ["As", 0.6228, 0.3805, 0.3422], ["As", 0.8674, 0.1358, 0.3471], ["As", 0.6218, 0.8882, 0.3473], ["As", 0.8758, 0.6327, 0.3394], ["Ga", 0.0009, 0.2529, 0.3088], ["Ga", 0.2565, 0.0075, 0.3075], ["Ga", 0.0076, 0.7579, 0.3052], ["Ga", 0.253, 0.5068, 0.3081], ["Ga", 0.5018, 0.2527, 0.3057], ["Ga", 0.7518, 0.0056, 0.3072], ["Ga", 0.4981, 0.7527, 0.3092], ["Ga", 0.75, 0.5, 0.3051], ["As", 0.125, 0.125, 0.2682], ["As", 0.375, 0.375, 0.2682], ["As", 0.125, 0.625, 0.2682], ["As", 0.375, 0.875, 0.2682], ["As", 0.625, 0.125, 0.2682], ["As", 0.875, 0.375, 0.2682], ["As", 0.625, 0.625, 0.2682], ["As", 0.875, 0.875, 0.2682], ["Ga", 0.0, 0.0, 0.2299], ["Ga", 0.25, 0.25, 0.2299], ["Ga", 0.0, 0.5, 0.2299], ["Ga", 0.25, 0.75, 0.2299], ["Ga", 0.5, 0.0, 0.2299], ["Ga", 0.75, 0.25, 0.2299], ["Ga", 0.5, 0.5, 0.2299], ["Ga", 0.75, 0.75, 0.2299], ["As", 0.125, 0.375, 0.1916], ["As", 0.375, 0.125, 0.1916], ["As", 0.125, 0.875, 0.1916], ["As", 0.375, 0.625, 0.1916], ["As", 0.625, 0.375, 0.1916], ["As", 0.875, 0.125, 0.1916], ["As", 0.625, 0.875, 0.1916], ["As", 0.875, 0.625, 0.1916], ["Ga", 0.0, 0.25, 0.1533], ["Ga", 0.25, 0.0, 0.1533], ["Ga", 0.0, 0.75, 0.1533], ["Ga", 0.25, 0.5, 0.1533], ["Ga", 0.5, 0.25, 0.1533], ["Ga", 0.75, 0.0, 0.1533], ["Ga", 0.5, 0.75, 0.1533], ["Ga", 0.75, 0.5, 0.1533], ["As", 0.125, 0.125, 0.1149], ["As", 0.375, 0.375, 0.1149], ["As", 0.125, 0.625, 0.1149], ["As", 0.375, 0.875, 0.1149], ["As", 0.625, 0.125, 0.1149], ["As", 0.875, 0.375, 0.1149], ["As", 0.625, 0.625, 0.1149], ["As", 0.875, 0.875, 0.1149], ["Ga", 0.9969, 0.9978, 0.0771], ["Ga", 0.2488, 0.256, 0.0752], ["Ga", 0.9984, 0.5014, 0.074], ["Ga", 0.25, 0.7477, 0.076], ["Ga", 0.4992, 0.9994, 0.0764], ["Ga", 0.7558, 0.2499, 0.0764], ["Ga", 0.5039, 0.4949, 0.0777], ["Ga", 0.7521, 0.7526, 0.0749], ["As", 0.1223, 0.3754, 0.0329], ["As", 0.3807, 0.1326, 0.0401], ["As", 0.1152, 0.8679, 0.0405], ["As", 0.3748, 0.6096, 0.0391], ["As", 0.6357, 0.381, 0.0396], ["As", 0.8754, 0.1207, 0.0377], ["As", 0.6208, 0.8742, 0.0363], ["As", 0.8802, 0.6333, 0.0348], ["Ga", 0.0273, 0.2096, 0.9989], ["Ga", 0.2333, 0.0143, 0.0099], ["Ga", 0.0273, 0.7293, 0.9905], ["Ga", 0.2473, 0.5028, 0.9935], ["Ga", 0.5301, 0.2376, 0.0036], ["Ga", 0.724, 0.0259, 0.9998], ["Ga", 0.5163, 0.7171, 0.0031], ["Ga", 0.73, 0.5282, 0.999], ["O", 0.5234, 0.3552, 0.6043], ["Nb", 0.9416, 0.7245, 0.4382], ["Nb", 0.9208, 0.7538, 0.8575], ["Ti", 0.7551, 0.1004, 0.5456], ["O", 0.3465, 0.1194, 0.8541], ["O", 0.2208, 0.1614, 0.7865], ["O", 0.0667, 0.1005, 0.8342], ["Nb", 0.7492, 0.5177, 0.7081], ["Nb", 0.2925, 0.7633, 0.8611], ["O", 0.7828, 0.9677, 0.9563], ["O", 0.0017, 0.124, 0.7615], ["O", 0.9056, 0.4899, 0.7013], ["O", 0.6475, 0.0042, 0.5214], ["O", 0.8395, 0.1314, 0.7074], ["Nb", 0.7055, 0.8767, 0.8123], ["Ti", 0.9749, 0.4872, 0.7497], ["Nb", 0.5609, 0.1857, 0.5952], ["O", 0.1312, 0.1236, 0.7068], ["O", 0.8051, 0.4609, 0.959], ["Nb", 0.0677, 0.9963, 0.6127], ["O", 0.2259, 0.9741, 0.6032], ["O", 0.4281, 0.1062, 0.581], ["Nb", 0.746, 0.24, 0.7376], ["O", 0.2189, 0.0069, 0.4615], ["O", 0.4528, 0.9924, 0.4256], ["O", 0.713, 0.347, 0.6925], ["O", 0.4452, 0.8697, 0.5623], ["O", 0.2847, 0.6224, 0.8286], ["Nb", 0.2072, 0.1943, 0.8405], ["Nb", 0.9213, 0.12, 0.8061], ["O", 0.34, 0.4416, 0.8792], ["O", 0.6334, 0.7088, 0.8074], ["O", 0.8664, 0.2416, 0.5454], ["Nb", 0.873, 0.751, 0.7437], ["O", 0.1451, 0.1153, 0.9851], ["O", 0.7717, 0.1529, 0.7791], ["Nb", 0.2629, 0.7808, 0.9513], ["O", 0.9171, 0.8743, 0.8998], ["O", 0.9113, 0.2747, 0.8289], ["O", 0.0694, 0.4599, 0.9391], ["O", 0.9593, 0.2309, 0.9533], ["O", 0.605, 0.543, 0.4156], ["O", 0.0773, 0.0581, 0.9092], ["O", 0.553, 0.5221, 0.9132], ["Nb", 0.6139, 0.3805, 0.6471], ["O", 0.1326, 0.2658, 0.8817], ["O", 0.2537, 0.8684, 0.9061], ["Nb", 0.1764, 0.2295, 0.7439], ["O", 0.9008, 0.7358, 0.5385], ["O", 0.9419, 0.6593, 0.9516], ["O", 0.8975, 0.0058, 0.5302], ["O", 0.1578, 0.9035, 0.5344], ["O", 0.52, 0.4898, 0.8215], ["Nb", 0.4666, 0.3729, 0.7317], ["Nb", 0.1906, 0.4871, 0.9013], ["O", 0.49, 0.339, 0.9665], ["O", 0.3705, 0.4657, 0.7672], ["O", 0.757, 0.8256, 0.8603], ["O", 0.4284, 0.7219, 0.9564], ["O", 0.6404, 0.1412, 0.4047], ["Nb", 0.9194, 0.4351, 0.8428], ["O", 0.0288, 0.1386, 0.5926], ["O", 0.9033, 0.8517, 0.4009], ["O", 0.2529, 0.3471, 0.822], ["Nb", 0.7513, 0.9425, 0.9089], ["O", 0.5876, 0.9766, 0.8219], ["O", 0.0042, 0.0655, 0.4233], ["O", 0.2211, 0.6448, 0.9082], ["O", 0.0847, 0.6766, 0.4065], ["O", 0.0519, 0.2023, 0.4918], ["O", 0.2996, 0.4488, 0.9472], ["Ti", 0.0793, 0.905, 0.9073], ["O", 0.9051, 0.367, 0.8934], ["O", 0.183, 0.6572, 0.9821], ["O", 0.0782, 0.4923, 0.865], ["O", 0.3856, 0.9921, 0.5084], ["O", 0.8263, 0.3698, 0.753], ["O", 0.7559, 0.3804, 0.6136], ["Nb", 0.9799, 0.0434, 0.7097], ["O", 0.79, 0.591, 0.7604], ["O", 0.7634, 0.4856, 0.8284], ["O", 0.6259, 0.0359, 0.8917], ["O", 0.6012, 0.2037, 0.645], ["Nb", 0.4539, 0.3936, 0.9215], ["O", 0.662, 0.5152, 0.5538], ["O", 0.8877, 0.6019, 0.8787], ["O", 0.8579, 0.6424, 0.4773], ["O", 0.623, 0.6285, 0.9775], ["O", 0.4793, 0.8114, 0.4812], ["O", 0.3879, 0.3911, 0.4044], ["Nb", 0.7771, 0.6162, 0.5235], ["O", 0.618, 0.1273, 0.9828], ["Nb", 0.3544, 0.4787, 0.8177], ["Nb", 0.5478, 0.868, 0.5251], ["Nb", 0.1192, 0.1304, 0.4515], ["Nb", 0.2986, 0.0052, 0.553], ["O", 0.963, 0.8943, 0.7299], ["Nb", 0.3656, 0.9131, 0.4578], ["Nb", 0.9737, 0.2003, 0.9057], ["O", 0.6538, 0.8018, 0.9207], ["O", 0.8747, 0.4933, 0.5447], ["O", 0.321, 0.8737, 0.8311], ["O", 0.6998, 0.074, 0.5893], ["O", 0.6649, 0.5394, 0.6644], ["O", 0.9881, 0.4832, 0.8001], ["O", 0.9982, 0.8224, 0.4755], ["O", 0.8511, 0.1031, 0.894], ["O", 0.5804, 0.2213, 0.8284], ["O", 0.8002, 0.701, 0.7033], ["Nb", 0.9174, 0.5184, 0.9285], ["O", 0.5745, 0.2524, 0.7429], ["O", 0.4785, 0.4039, 0.6835], ["Nb", 0.7485, 0.5207, 0.439], ["O", 0.2088, 0.1343, 0.5444], ["O", 0.494, 0.2552, 0.8962], ["O", 0.0054, 0.9939, 0.6615], ["O", 0.8508, 0.9802, 0.8192], ["O", 0.9279, 0.543, 0.4246], ["O", 0.3083, 0.8995, 0.9808], ["O", 0.7696, 0.7008, 0.4223], ["O", 0.7733, 0.3679, 0.4207], ["Ti", 0.5439, 0.6879, 0.921], ["Nb", 0.0437, 0.2233, 0.5447], ["O", 0.3265, 0.2755, 0.7277], ["O", 0.2011, 0.2335, 0.4235], ["O", 0.0918, 0.3719, 0.7433], ["O", 0.0082, 0.6435, 0.7456], ["O", 0.6493, 0.2473, 0.5513], ["O", 0.702, 0.5032, 0.4868], ["O", 0.0924, 0.8388, 0.9531], ["O", 0.4436, 0.7278, 0.8834], ["O", 0.0916, 0.3609, 0.5542], ["Nb", 0.7572, 0.3888, 0.5637], ["Nb", 0.5216, 0.1283, 0.8597], ["O", 0.5979, 0.4934, 0.747], ["Nb", 0.9912, 0.8705, 0.5299], ["O", 0.2908, 0.8004, 0.4296], ["O", 0.0868, 0.7946, 0.8637], ["O", 0.748, 0.8535, 0.763], ["Nb", 0.6571, 0.5549, 0.7959], ["O", 0.6613, 0.7443, 0.5302], ["O", 0.993, 0.8859, 0.5861], ["O", 0.901, 0.7436, 0.8093]]}, "structure_after_r2scan": {"lattice_angstrom": [[11.336, 0.0, 0.0], [0.0, 11.336, 0.0], [0.0, 0.0, 36.983]], "sites_fractional": [["Ga", 0.974, 0.9796, 0.3816], ["Ga", 0.2791, 0.2893, 0.3854], ["Ga", 0.0087, 0.5327, 0.3802], ["Ga", 0.2189, 0.7392, 0.3865], ["Ga", 0.5279, 0.042, 0.3848], ["Ga", 0.7225, 0.2506, 0.385], ["Ga", 0.4882, 0.4823, 0.3821], ["Ga", 0.7684, 0.7679, 0.3774], ["As", 0.1245, 0.3832, 0.348], ["As", 0.374, 0.1337, 0.3473], ["As", 0.1261, 0.8816, 0.3456], ["As", 0.3677, 0.6293, 0.3491], ["As", 0.6203, 0.3757, 0.3416], ["As", 0.8676, 0.1305, 0.3476], ["As", 0.6208, 0.8839, 0.3472], ["As", 0.8733, 0.6295, 0.3389], ["Ga", 0.9994, 0.2498, 0.3086], ["Ga", 0.2547, 0.0051, 0.3075], ["Ga", 0.0055, 0.7559, 0.3051], ["Ga", 0.251, 0.5037, 0.3077], ["Ga", 0.4977, 0.2481, 0.3058], ["Ga", 0.7505, 0.0031, 0.3072], ["Ga", 0.4966, 0.7503, 0.3087], ["Ga", 0.7471, 0.4971, 0.3049], ["As", 0.125, 0.125, 0.2682], ["As", 0.375, 0.375, 0.2682], ["As", 0.125, 0.625, 0.2682], ["As", 0.375, 0.875, 0.2682], ["As", 0.625, 0.125, 0.2682], ["As", 0.875, 0.375, 0.2682], ["As", 0.625, 0.625, 0.2682], ["As", 0.875, 0.875, 0.2682], ["Ga", 0.0, 0.0, 0.2299], ["Ga", 0.25, 0.25, 0.2299], ["Ga", 0.0, 0.5, 0.2299], ["Ga", 0.25, 0.75, 0.2299], ["Ga", 0.5, 0.0, 0.2299], ["Ga", 0.75, 0.25, 0.2299], ["Ga", 0.5, 0.5, 0.2299], ["Ga", 0.75, 0.75, 0.2299], ["As", 0.125, 0.375, 0.1916], ["As", 0.375, 0.125, 0.1916], ["As", 0.125, 0.875, 0.1916], ["As", 0.375, 0.625, 0.1916], ["As", 0.625, 0.375, 0.1916], ["As", 0.875, 0.125, 0.1916], ["As", 0.625, 0.875, 0.1916], ["As", 0.875, 0.625, 0.1916], ["Ga", 0.0, 0.25, 0.1533], ["Ga", 0.25, 0.0, 0.1533], ["Ga", 0.0, 0.75, 0.1533], ["Ga", 0.25, 0.5, 0.1533], ["Ga", 0.5, 0.25, 0.1533], ["Ga", 0.75, 0.0, 0.1533], ["Ga", 0.5, 0.75, 0.1533], ["Ga", 0.75, 0.5, 0.1533], ["As", 0.125, 0.125, 0.1149], ["As", 0.375, 0.375, 0.1149], ["As", 0.125, 0.625, 0.1149], ["As", 0.375, 0.875, 0.1149], ["As", 0.625, 0.125, 0.1149], ["As", 0.875, 0.375, 0.1149], ["As", 0.625, 0.625, 0.1149], ["As", 0.875, 0.875, 0.1149], ["Ga", 0.9993, 0.995, 0.0772], ["Ga", 0.2503, 0.2528, 0.0755], ["Ga", 0.9999, 0.4986, 0.0742], ["Ga", 0.2505, 0.7468, 0.0762], ["Ga", 0.5011, 0.9963, 0.0769], ["Ga", 0.7581, 0.2473, 0.0768], ["Ga", 0.5061, 0.4923, 0.078], ["Ga", 0.7539, 0.7493, 0.0754], ["As", 0.1224, 0.37, 0.0327], ["As", 0.3809, 0.126, 0.0401], ["As", 0.1151, 0.8634, 0.0394], ["As", 0.3745, 0.6052, 0.0394], ["As", 0.6357, 0.3753, 0.0397], ["As", 0.8773, 0.1171, 0.0377], ["As", 0.6223, 0.869, 0.0365], ["As", 0.8794, 0.6281, 0.0343], ["Ga", 0.03, 0.2024, 0.9988], ["Ga", 0.2342, 0.0094, 0.0091], ["Ga", 0.0286, 0.7208, 0.9907], ["Ga", 0.2498, 0.4959, 0.9943], ["Ga", 0.5333, 0.226, 0.005], ["Ga", 0.7273, 0.0186, 0.0006], ["Ga", 0.5171, 0.7112, 0.0045], ["Ga", 0.7303, 0.5181, 0.999], ["O", 0.5211, 0.3235, 0.6059], ["Nb", 0.9356, 0.7094, 0.4376], ["Nb", 0.9163, 0.7306, 0.8568], ["Ti", 0.7482, 0.0666, 0.5471], ["O", 0.3441, 0.0944, 0.8552], ["O", 0.2137, 0.1355, 0.7867], ["O", 0.0649, 0.0692, 0.8338], ["Nb", 0.7428, 0.4879, 0.7094], ["Nb", 0.307, 0.7394, 0.8624], ["O", 0.7842, 0.9529, 0.9572], ["O", 0.9957, 0.0959, 0.7621], ["O", 0.8995, 0.4604, 0.7033], ["O", 0.639, 0.9723, 0.5236], ["O", 0.8327, 0.1001, 0.7083], ["Nb", 0.6986, 0.8472, 0.8131], ["Ti", 0.9665, 0.4618, 0.7516], ["Nb", 0.5583, 0.1497, 0.5976], ["O", 0.121, 0.0956, 0.7066], ["O", 0.8049, 0.4488, 0.959], ["Nb", 0.0612, 0.9553, 0.6148], ["O", 0.2184, 0.9379, 0.6048], ["O", 0.4283, 0.0722, 0.585], ["Nb", 0.7383, 0.2096, 0.7388], ["O", 0.2246, 0.0002, 0.4621], ["O", 0.455, 0.9782, 0.4258], ["O", 0.7094, 0.318, 0.6936], ["O", 0.4297, 0.8332, 0.5625], ["O", 0.2907, 0.5962, 0.8303], ["Nb", 0.2052, 0.1661, 0.8407], ["Nb", 0.9192, 0.0906, 0.8074], ["O", 0.3385, 0.4173, 0.8798], ["O", 0.629, 0.6744, 0.8079], ["O", 0.86, 0.2072, 0.5473], ["Nb", 0.8683, 0.7223, 0.7463], ["O", 0.1508, 0.114, 0.9838], ["O", 0.7678, 0.1243, 0.7798], ["Nb", 0.2655, 0.7713, 0.9512], ["O", 0.9134, 0.8518, 0.8993], ["O", 0.9104, 0.2462, 0.8304], ["O", 0.0727, 0.4403, 0.9393], ["O", 0.9553, 0.2083, 0.953], ["O", 0.6033, 0.5405, 0.4128], ["O", 0.0741, 0.0364, 0.9081], ["O", 0.5551, 0.5039, 0.914], ["Nb", 0.6113, 0.3499, 0.6478], ["O", 0.1267, 0.2389, 0.8802], ["O", 0.2538, 0.85, 0.9042], ["Nb", 0.1675, 0.2007, 0.7439], ["O", 0.8883, 0.705, 0.5383], ["O", 0.9481, 0.6421, 0.9513], ["O", 0.8905, 0.9702, 0.5321], ["O", 0.1584, 0.8623, 0.5351], ["O", 0.5198, 0.4528, 0.8219], ["Nb", 0.4578, 0.3447, 0.7324], ["Nb", 0.1919, 0.4717, 0.9018], ["O", 0.4922, 0.3265, 0.9673], ["O", 0.369, 0.4415, 0.7679], ["O", 0.7524, 0.7979, 0.8606], ["O", 0.4288, 0.7125, 0.9571], ["O", 0.6362, 0.1352, 0.4045], ["Nb", 0.9178, 0.4077, 0.8443], ["O", 0.0187, 0.095, 0.5943], ["O", 0.9022, 0.843, 0.4019], ["O", 0.255, 0.3186, 0.8223], ["Nb", 0.7533, 0.9216, 0.9105], ["O", 0.5817, 0.9447, 0.8217], ["O", 0.0085, 0.0561, 0.4241], ["O", 0.2222, 0.6292, 0.9072], ["O", 0.0804, 0.6665, 0.4061], ["O", 0.0531, 0.1822, 0.4948], ["O", 0.3028, 0.4385, 0.9476], ["Ti", 0.078, 0.883, 0.9053], ["O", 0.905, 0.3457, 0.8945], ["O", 0.1847, 0.648, 0.9814], ["O", 0.0775, 0.4701, 0.8662], ["O", 0.384, 0.9642, 0.5101], ["O", 0.8189, 0.3385, 0.7543], ["O", 0.7526, 0.3526, 0.614], ["Nb", 0.9719, 0.0124, 0.7107], ["O", 0.7937, 0.5565, 0.7628], ["O", 0.763, 0.4567, 0.8299], ["O", 0.6219, 0.0084, 0.8931], ["O", 0.599, 0.1755, 0.6476], ["Nb", 0.4533, 0.378, 0.923], ["O", 0.649, 0.4784, 0.5536], ["O", 0.8861, 0.5796, 0.8791], ["O", 0.8472, 0.6199, 0.4767], ["O", 0.6192, 0.6179, 0.9771], ["O", 0.4756, 0.7895, 0.4802], ["O", 0.3862, 0.3861, 0.404], ["Nb", 0.7604, 0.583, 0.5214], ["O", 0.623, 0.1201, 0.9827], ["Nb", 0.3542, 0.4511, 0.8188], ["Nb", 0.5356, 0.8379, 0.5257], ["Nb", 0.1217, 0.1217, 0.4526], ["Nb", 0.2837, 0.9596, 0.5525], ["O", 0.9563, 0.8662, 0.7331], ["Nb", 0.3654, 0.8979, 0.4571], ["Nb", 0.9704, 0.1777, 0.9058], ["O", 0.662, 0.7793, 0.9229], ["O", 0.8601, 0.458, 0.5416], ["O", 0.328, 0.8467, 0.8308], ["O", 0.6966, 0.0394, 0.5912], ["O", 0.6613, 0.5093, 0.6654], ["O", 0.988, 0.457, 0.8019], ["O", 0.9926, 0.7972, 0.4774], ["O", 0.8479, 0.0804, 0.8935], ["O", 0.5876, 0.1892, 0.8321], ["O", 0.7939, 0.6705, 0.7061], ["Nb", 0.9203, 0.5022, 0.9289], ["O", 0.5663, 0.2266, 0.7446], ["O", 0.4751, 0.3777, 0.6847], ["Nb", 0.742, 0.5118, 0.4372], ["O", 0.1988, 0.0952, 0.5474], ["O", 0.4904, 0.2348, 0.8982], ["O", 0.9972, 0.9546, 0.6636], ["O", 0.8464, 0.9514, 0.8194], ["O", 0.9216, 0.533, 0.4229], ["O", 0.3067, 0.8952, 0.9784], ["O", 0.7656, 0.6942, 0.4224], ["O", 0.7672, 0.36, 0.42], ["Ti", 0.552, 0.6665, 0.9255], ["Nb", 0.0374, 0.189, 0.5476], ["O", 0.3176, 0.2506, 0.7278], ["O", 0.1994, 0.2296, 0.4252], ["O", 0.0816, 0.3395, 0.745], ["O", 0.0053, 0.6149, 0.7459], ["O", 0.6422, 0.2119, 0.5528], ["O", 0.6828, 0.4878, 0.485], ["O", 0.0921, 0.8255, 0.9516], ["O", 0.453, 0.7094, 0.8852], ["O", 0.0821, 0.3246, 0.5607], ["Nb", 0.7469, 0.3555, 0.5639], ["Nb", 0.5183, 0.1082, 0.8644], ["O", 0.5975, 0.4663, 0.7474], ["Nb", 0.9807, 0.8338, 0.5311], ["O", 0.287, 0.7905, 0.4286], ["O", 0.0785, 0.7741, 0.8626], ["O", 0.7392, 0.8218, 0.7636], ["Nb", 0.6555, 0.5223, 0.7967], ["O", 0.6476, 0.712, 0.5304], ["O", 0.9938, 0.8437, 0.5864], ["O", 0.8961, 0.7161, 0.8083]]}, "definitions": "The barrier for holes is the channel's valence edge less the insulator's, and that for electrons is the insulator's conduction edge less the channel's. By our own rule, the glass's valence edge passes over one filled level for every 20 anions, which in oxides usually puts it 0.2 to 0.7 eV under the highest, and with nitrogen can put it further. Its conduction edge passes over up to as many empty levels that are spread over fewer than ten atoms.", "run_times": ["r²SCAN and HSE06 on the channel's crystal in our DFT code (8 atoms): 46 s on 16 vCPUs (Intel Xeon).", "melt, quench and vibrations of the glass with PET-MAD, 6 runs (100 atoms): 1,045 to 1,788 s each on 4 vCPUs (Intel Xeon).", "r²SCAN relaxation of the glass in our DFT code, 6 runs (100 atoms): 202 to 709 s each on 16 vCPUs (AMD EPYC, Intel Xeon).", "levels of the glass in our DFT code, once with HSE06 and twice with dielectric-dependent PBE0, 6 runs (100 atoms): 362 to 829 s each on 16 vCPUs (AMD EPYC, Intel Xeon).", "melt and quench of the insulator on the channel with PET-MAD, 10 runs (231 atoms): 1,111 to 4,476 s each on 16 vCPUs (AMD EPYC).", "r²SCAN relaxation of the stack in our DFT code, 10 runs (231 atoms): 419 to 980 s each on 16 vCPUs (AMD EPYC, Intel Xeon)."]}